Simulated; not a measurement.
{"formula": "Rh4Ir2Pt3", "space_group": "C2/m", "property": "band gap", "method": {"name": "HSE06, without phonons or spin–orbit coupling", "program": "dft", "known_error": "In our tests HSE06 closed several narrow gaps, of up to 0.3 eV, and an optical one of 0.75 eV. A zero can also be false where the real crystal has a lower symmetry."}, "values": {"band_gap_eV": 0.0, "band_gap_with_spin_orbit_eV": null}, "structure": {"cell": {"a": 11.588, "b": 3.849, "c": 6.106, "beta": 108.57}, "sites": [["Rh", "4i", 0.2217, 0, 0.3298], ["Rh", "4i", 0.4428, 0, 0.6713], ["Ir", "4i", 0.3304, 0, 0.0014], ["Pt", "2a", 0, 0, 0], ["Pt", "4i", 0.1125, 0, 0.6641]], "relaxed_in": "r²SCAN", "starting_structure": "a calculated one from the Alexandria database"}, "ground_state": {"method": "r²SCAN", "program": "dft", "energy_above_hull_meV_per_atom": 44, "band_gap_eV": 0.0, "band_gap_with_spin_orbit_eV": 0.0, "magnetic_order": "none"}, "notes_on_the_results": {"notes": ["HSE06 with spin–orbit coupling wasn't run, since so plain a metal would have no gap with it either."]}, "run_times": {"this_property": ["HSE06 single point with band energies (9 atoms, 135 k-points, bands at 14 k-points): 45 s on 16 vCPUs (Intel Xeon)."]}}